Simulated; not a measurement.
{"formula": "Na2PtC2", "space_group": "P-3m1", "property": "surface energy and band edges", "of": {"face": "(1 1 -2 0)", "termination": "Na2PtC2, with Na2PtC2 at 2.24 Å beneath it as cut"}, "method": {"name": "r²SCAN on a slab, with HSE06 for the band edges that are marked so", "program": "dft", "known_error": "In our tests on ten faces, ionisation energies were on average 0.4 eV off in HSE06 and 0.8 in r²SCAN, and up to 1.1 and 1.7 too low (MgO), and seven faces' affinities 0.3 and 0.4 eV off on average, and up to 0.9 and 1.2; the surface energy is untested."}, "notes": ["The band edges given are the crystal's own.", "The surface stress is rough: in our test on one face of a metal, it went from 0.8 to 1.9 N/m with the mesh and the thickness.", "The cut breaks 9.9 Na–C (2.65 Å) bonds per nm², for the two new faces together.", "The slab is bare and stoichiometric. A learned potential (PET-OMat) chose its cut and starting positions, from which r²SCAN relaxed it, with its middle held. A reconstruction may have been missed.", "The remaining notes are on the crystal's structure and ground state.", "The ground state's two gaps alone don't show whether spin–orbit coupling has inverted the bands.", "In an intermetallic compound, boride, carbide or silicide of a transition metal, the gap in r²SCAN can be too wide as well as too narrow.", "With spin–orbit coupling a gap in r²SCAN is usually too narrow, unless the bands are inverted, so it needn't be nearer the real one than the gap without."], "caution": "Some of these results are doubtful; see the notes after them.", "structure": {"cell": {"a": 4.484, "c": 5.189}, "sites": [["Na", "2d", "1/3", "2/3", 0.272], ["Pt", "1a", 0, 0, 0], ["C", "2c", 0, 0, 0.3781]], "relaxed_in": "r²SCAN", "starting_structure": "a calculated one from the Materials Project", "slab": {"atoms": 45, "thickness_A": 20.2, "surface_cell": {"a": 5.19, "b": 7.77, "gamma": 90.0}}}, "values": {"surface_energy_J_per_m2": 0.51, "ionisation_energy_eV": 3.99, "electron_affinity_eV": 3.56, "ionisation_energy_hse06_eV": 4.46, "electron_affinity_hse06_eV": 3.55, "work_function_eV": 3.55, "gap_at_face_eV": 0.0, "tensile_surface_stress_averaged_over_directions_N_per_m": 0.0, "outer_atoms_move_out_from_slab_middle_A": {"Na": -0.15, "Pt": -0.01, "C": -0.02}}, "ground_state": {"method": "r²SCAN", "program": "dft", "energy_above_hull_meV_per_atom": 0, "magnetic_order": "none"}, "notes_on_the_results": {"notes": ["The face has states of its own at the Fermi level. Moments or a larger reconstruction could open a gap and lower the energy.", "HSE06 was run on a mesh that is coarse for a slab with no gap, so its band edges are less sure.", "The final run, on a finer mesh than the relaxation's, leaves forces of up to 0.15 eV/Å, so the moves are rough.", "The values leave out spin–orbit coupling, which takes the crystal's gap from 0.43 to 0.15 eV, and can move both band edges. If it inverts the bands, the real face may have states that cross the gap."]}, "run_times": {"this_property": ["The learned potential PET-OMat, first guess at the structure, which DFT may not use (5 atoms): 6 s on 4 vCPUs (AMD EPYC).", "The learned potential PET-OMat, screening and relaxations of candidate slabs, 2 runs (at most 128 atoms): 43 s (1 face) and 3.0 min (12 faces) on 16 vCPUs (Intel Xeon).", "r²SCAN relaxation in a fixed cell, 4 runs (cell with vacuum): from 11 s (20 atoms, 25 k-points, 5 steps) to 22 s (45 atoms, 15 k-points, 4 steps) on 16 vCPUs (AMD EPYC), summing to 69 s.", "r²SCAN single point, 4 runs (cell with vacuum): from 8 s (20 atoms, 42 k-points) to 20 s (45 atoms, 24 k-points) on 16 vCPUs (AMD EPYC), summing to 56 s.", "r²SCAN single point, 4 runs: from 13 s (5 atoms, 378 k-points) to 25 s (30 atoms, 12 k-points, cell with vacuum) on 4 vCPUs (AMD EPYC), summing to 68 s.", "r²SCAN single point with band energies, 2 runs (cell with vacuum): 40 s (45 atoms, 24 k-points, bands at 29 k-points) and 44 s (30 atoms, 42 k-points, bands at 33 k-points) on 16 vCPUs.", "r²SCAN single point with band energies, 2 runs (5 atoms, bands at 1 k-point): 5 s (180 k-points) and 5 s (243 k-points) on 4 vCPUs (AMD EPYC).", "HSE06 single point with band energies (5 atoms, 180 k-points, bands at 2 k-points): 14 s on 16 vCPUs (AMD EPYC).", "HSE06 single point, 2 runs (cell with vacuum): 31 s (20 atoms, 16 k-points) and 73 s (30 atoms, 12 k-points) on 16 vCPUs (AMD EPYC).", "Together these used 2.5 vCPU-hours.", "These runs were for 2 cuts of its faces together."]}}